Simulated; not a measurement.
{"formula": "Sc3Mo3Ru10B4", "space_group": "Amm2", "property": "electric field gradients and quadrupole couplings", "method": {"name": "r²SCAN", "program": "dft", "known_error": "In our tests on 74 crystals, 83 quadrupole couplings of various elements lay typically 10% from the measured ones, and within 25% four times in five, though small ones can be far off."}, "notes": ["The gradients are for atoms at rest. Vzz is the tensor's principal value of largest size. A coupling is the size of eQVzz/h, for the isotope's tabulated quadrupole moment Q (Stone, IAEA, INDC(NDS)-0833, 2021). A site's number counts its element's sites in the structure's order."], "caution": "Some of these results are doubtful; see the notes after them.", "values": {"sites": {"Sc1": {"Vzz_1e21_V_per_m2": 1.67, "asymmetry": 0.4, "isotope": "45Sc", "quadrupole_coupling_size_MHz": 8.91, "highest_NQR_line_MHz": 1.88}, "Sc2": {"Vzz_1e21_V_per_m2": -1.89, "asymmetry": 0.66, "isotope": "45Sc", "quadrupole_coupling_size_MHz": 10.0, "highest_NQR_line_MHz": 2.05}, "Mo1": {"Vzz_1e21_V_per_m2": 2.79, "asymmetry": 0.57, "isotope": "95Mo", "quadrupole_coupling_size_MHz": 1.49, "highest_NQR_line_MHz": 0.422}, "Mo2": {"Vzz_1e21_V_per_m2": -2.24, "asymmetry": 0.71, "isotope": "95Mo", "quadrupole_coupling_size_MHz": 1.19, "highest_NQR_line_MHz": 0.331}, "Ru1": {"Vzz_1e21_V_per_m2": -5.11, "asymmetry": 0.27, "isotope": "101Ru", "quadrupole_coupling_size_MHz": 56.8, "highest_NQR_line_MHz": 16.8}, "Ru2": {"Vzz_1e21_V_per_m2": -6.59, "asymmetry": 0.82, "isotope": "101Ru", "quadrupole_coupling_size_MHz": 73.3, "highest_NQR_line_MHz": 20.0}, "Ru3": {"Vzz_1e21_V_per_m2": -5.19, "asymmetry": 0.39, "isotope": "101Ru", "quadrupole_coupling_size_MHz": 57.7, "highest_NQR_line_MHz": 16.8}, "Ru4": {"Vzz_1e21_V_per_m2": -1.73, "asymmetry": 0.08, "isotope": "101Ru", "quadrupole_coupling_size_MHz": 19.3, "highest_NQR_line_MHz": 5.77}, "Ru5": {"Vzz_1e21_V_per_m2": 2.79, "asymmetry": 0.44, "isotope": "101Ru", "quadrupole_coupling_size_MHz": 31.1, "highest_NQR_line_MHz": 9.0}, "Ru6": {"Vzz_1e21_V_per_m2": 1.67, "asymmetry": 0.12, "isotope": "101Ru", "quadrupole_coupling_size_MHz": 18.6, "highest_NQR_line_MHz": 5.56}, "B1": {"Vzz_1e21_V_per_m2": -0.03}, "B2": {"Vzz_1e21_V_per_m2": -0.08, "asymmetry": 0.47, "Vzz_axis": "along a", "isotope": "11B", "quadrupole_coupling_size_MHz": 0.076, "highest_NQR_line_MHz": 0.039}, "B3": {"Vzz_1e21_V_per_m2": -0.06, "asymmetry": 0.82, "Vzz_axis": "along a", "isotope": "11B", "quadrupole_coupling_size_MHz": 0.061, "highest_NQR_line_MHz": 0.034}}}, "structure": {"cell": {"a": 3.007, "b": 13.211, "c": 13.275}, "sites": [["Sc", "2a", 0, 0, 0], ["Sc", "4d", 0, 0.1744, 0.3236], ["Mo", "2a", 0, 0, 0.6486], ["Mo", "4d", 0, 0.2464, 0.0736], ["Ru", "2b", 0.5, 0, 0.327], ["Ru", "2b", 0.5, 0, 0.8183], ["Ru", "4e", 0.5, 0.1037, 0.5089], ["Ru", "4e", 0.5, 0.1075, 0.1482], ["Ru", "4e", 0.5, 0.1721, 0.7138], ["Ru", "4e", 0.5, 0.1781, 0.9299], ["B", "2a", 0, 0, 0.2054], ["B", "2a", 0, 0, 0.446], ["B", "4d", 0, 0.1223, 0.8243]], "relaxed_in": "r²SCAN", "starting_structure": "a guess, made by putting other elements into another crystal's structure, and relaxing or resizing it with learned potentials"}, "ground_state": {"method": "r²SCAN", "program": "dft", "energy_above_hull_meV_per_atom": 0, "magnetic_order": "none"}, "notes_on_the_results": {"notes": ["By Löwdin's projections, B1's p orbital along the axis of Vzz holds 0.89 electrons, and the two across it 0.86 each on average; B2's p orbital along the axis of Vzz holds 0.84 electrons, and the two across it 0.89 each on average; B3's p orbital along the axis of Vzz holds 0.84 electrons, and the two across it 0.89 each on average. These counts move charge from anions to cations, so they compare only between sites with like neighbours, and to about 0.03 electron. In our tests an imbalance of under 0.2 electron followed the gradient poorly.", "At Sc1, Sc2, Mo1, Mo2, Ru1, Ru2, Ru3, Ru4, Ru5 and Ru6, a coarser mesh of k-points may change the gradient by up to a quarter, or by 0.04 × 10²¹ V/m² where it is small.", "At B1 the asymmetry comes out as 0.66, with Vzz along c, and 11B's coupling and highest NQR line as 0.031 and 0.017 MHz. Only Vzz is given as a value, and it shows only that the gradient is near zero, since in a metal so small a one may be mostly the k-mesh's noise.", "Where the asymmetry is near 1, Vzz's sign and axis say little."]}, "run_times": {"this_property": ["r²SCAN single point with electric field gradients, 2 runs (20 atoms): 28 s (320 k-points) and 50 s (704 k-points) on 16 vCPUs (AMD EPYC).", "r²SCAN single point (20 atoms, 320 k-points): 28 s on 16 vCPUs (AMD EPYC).", "Together these used 28 vCPU-minutes."]}}